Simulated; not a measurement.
{"material": "amorphous SiO₂/largely crystalline HfO₂ with an oxide layer of 75% B and 25% Pm", "family": "dipole layers between amorphous silica and largely crystalline hafnia", "design": {"dopant": "B", "codopant": "Pm", "share": 25}, "added_cations_1e14_per_cm2": {"B": 5.44, "Pm": 1.81}, "method": "Learned potentials made this structure. NEP89 quenched the two films, and PET-MAD relaxed them, and then, with every mass set to 25 u, melted the middle of the stack at 5000 K, held it at 3200 K for 4.5 ps, cooled it to 1400 K in 9 ps and then to 100 K, and relaxed it. r²SCAN in our DFT code at 500 eV (PAW, Γ point, dipole correction) then relaxed it for up to 12 steps, towards 0.12 eV/Å. Atoms tagged 0 stayed where the potentials put them, and those tagged 2 moved as one body. The undoped stacks' and crystalline oxides' values were calculated beforehand in our DFT code, with the same PAW files. A threshold shift is the vacuum step of a blank, which is the same stack with a layer of HfO₂, less this stack's. The learned potential is poor for open 4f shells, so it melted La in place of Pm, and only the DFT relaxation tells the two apart. There Pm is trivalent, with its 4f electrons held in the core, so their levels are left out of the gap.", "check_against_measurements": "This method missed its check: for six elements, differences between mean shifts were 0.32 V off, where 0.25 was allowed and predicting no change gives 0.44. That supports a large change's direction, and not its size. The other quantities are unchecked. No measured shift was compared for B. No measured shift was compared for Pm.", "limits": "There is no silicon channel, gate metal or fixed charge, and the layer was put at the interface by hand. The potentials have no explicit long-range electrostatics. PET-MAD's energies favour large dipoles more than r²SCAN's do, so it probably exaggerates differences between layers. The slab's free faces can set its gap. The melt's height is fixed by an assumed volume for each oxide, which the added thickness mostly repeats.", "note": "This is one small glass. Its step scatters from glass to glass by 0.6 to 1.2 V, depending on the layer, so only the mean of many is a prediction. A state's shares are as our DFT code divides it among the atoms, and another division would give other shares.", "caution": "Some of these results are doubtful; see the notes after them.", "zero_of_the_shifts": "The blank only adds HfO₂ to HfO₂, which should shift nothing, yet its vacuum step lies 0.26 ± 0.05 V from that of the stack with no layer, for an unknown cause. So the zero of these shifts is unsure by about that much, and those from the blank were mostly more negative than the measured ones.", "threshold_shift_of_all_cells_V": {"mean": -0.311, "standard_error": 0.077, "cells": 128, "mean_from_the_stack_with_no_layer": -0.047}, "r2SCAN": {"vacuum_step_hafnia_less_silica_eV": -1.113, "slab_gap_eV": 4.402, "highest_filled_state_shares": {"Si": 0.0, "O": 0.96, "Hf": 0.04, "B": 0.0, "Pm": 0.0}, "lowest_empty_state_shares": {"Si": 0.0, "O": 0.4, "Hf": 0.51, "B": 0.02, "Pm": 0.07}, "threshold_shift_V": -0.8, "largest_force_left_eV_per_angstrom": 0.163, "dopants": {"B": {"effective_coordination_number": 2.95, "oxygen_bond_angstrom": 1.374, "share_of_its_oxygens_on_Si": 0.35, "share_of_its_oxygens_on_Hf": 0.53}, "Pm": {"effective_coordination_number": 4.6, "oxygen_bond_angstrom": 2.328, "share_of_its_oxygens_on_Si": 0.22, "share_of_its_oxygens_on_Hf": 0.67}}, "Si_O_Si_bridges": 44, "oxygens_on_one_Si": 8, "O_O_bonds": 0}, "structure_from_the_learned_potentials": {"cell_angstrom": [10.5, 10.5, 29.0], "elements": "Si Si O O O O Si Si O Si Si Si O O Si O O O O O Si Si Si O Si Si O O Si Si O Si O O O O O Si Si O O O O O O O O O O O Si O Si O O O Si O O O Si O O O O O O O O Si Si O O O O O O O O Hf Hf O Hf Hf O O Hf O O Hf Hf O O O Hf O O O O O O O Hf O O Hf Hf Hf Hf O O Hf Hf O O O Hf Hf O O O O O O Hf O O Hf Hf O O O O Hf O O Hf O O O Hf O Hf O O B O O B Pm O O Pm B O O O O B O B O O B", "tags": "01010001011101111101010101100000111011110001101110110101101000011001101012222211222222211221121212121111111222211221222111212212121221111122111111111111111111111111", "positions_angstrom": [[0.085, 1.847, 6.376], [1.019, 8.12, 9.382], [5.733, 1.923, 9.038], [1.532, 3.058, 11.405], [9.48, 2.924, 5.744], [9.494, 8.159, 6.316], [8.336, 3.964, 6.371], [0.606, 9.792, 12.068], [6.788, 7.422, 6.086], [3.137, 3.296, 11.392], [6.896, 1.568, 10.201], [5.079, 10.112, 13.577], [6.843, 3.628, 5.797], [3.177, 7.314, 11.867], [4.59, 7.971, 11.402], [3.545, 4.69, 12.118], [5.708, 9.117, 14.631], [8.715, 8.881, 10.122], [8.656, 5.58, 6.267], [10.324, 5.532, 14.874], [0.212, 9.227, 6.667], [0.414, 4.218, 11.197], [4.4, 2.756, 8.643], [2.566, 4.835, 15.942], [8.275, 7.118, 6.748], [8.846, 7.329, 9.754], [1.108, 8.974, 10.752], [4.267, 8.167, 5.304], [3.259, 9.254, 6.055], [3.869, 7.798, 8.423], [1.657, 8.867, 5.943], [5.261, 3.991, 6.058], [2.31, 2.226, 14.36], [8.191, 6.418, 10.925], [0.727, 8.77, 13.314], [4.216, 2.88, 5.433], [4.83, 9.396, 12.116], [6.876, 2.287, 13.117], [7.287, 6.911, 12.185], [3.657, 3.387, 9.884], [1.594, 2.156, 5.827], [10.28, 0.24, 6.18], [2.362, 7.375, 8.851], [4.682, 8.092, 9.788], [1.586, 0.535, 12.31], [8.092, 7.309, 8.368], [8.349, 1.633, 9.492], [3.745, 2.002, 12.128], [10.19, 4.553, 12.632], [3.715, 9.208, 7.625], [2.742, 1.244, 13.179], [7.0, 0.112, 10.964], [5.203, 6.975, 5.984], [5.725, 6.909, 11.827], [8.313, 3.641, 7.952], [9.572, 10.358, 11.978], [8.225, 9.642, 11.436], [0.012, 2.103, 7.977], [10.386, 6.966, 9.504], [4.516, 6.73, 7.423], [3.172, 1.799, 6.104], [5.078, 5.465, 5.358], [3.427, 1.845, 7.715], [1.379, 5.526, 10.922], [9.921, 3.721, 10.028], [3.462, 0.288, 5.547], [4.916, 3.97, 7.67], [6.395, 3.68, 13.86], [6.857, 2.568, 11.511], [9.313, 2.744, 8.845], [2.456, 5.902, 12.09], [0.502, 9.185, 8.285], [7.188, 10.085, 17.48], [4.299, 4.248, 21.883], [1.822, 2.492, 23.641], [4.632, 5.997, 23.694], [9.881, 2.49, 23.695], [1.823, 5.995, 23.641], [5.74, 1.965, 18.761], [9.459, 6.25, 18.407], [3.189, 9.494, 22.168], [7.071, 9.496, 23.639], [5.776, 7.743, 23.269], [0.525, 4.24, 23.27], [4.299, 0.745, 21.884], [1.771, 7.745, 21.682], [0.524, 7.741, 23.269], [8.591, 4.476, 18.034], [5.506, 9.944, 19.505], [0.527, 0.74, 23.27], [8.44, 9.493, 22.167], [0.374, 2.494, 19.417], [5.73, 6.182, 19.934], [9.551, 0.742, 21.883], [1.376, 6.508, 15.874], [7.022, 7.741, 21.682], [5.77, 4.592, 18.014], [1.822, 9.492, 23.641], [8.054, 9.454, 20.11], [7.073, 5.996, 23.642], [6.178, 5.43, 15.405], [2.818, 9.634, 20.02], [7.07, 4.423, 19.572], [2.162, 8.048, 15.024], [8.041, 2.581, 19.993], [1.706, 7.685, 19.5], [1.705, 4.082, 19.622], [3.188, 5.997, 22.168], [5.774, 0.743, 23.27], [4.631, 9.493, 23.694], [7.069, 2.492, 23.639], [4.042, 0.84, 18.881], [2.056, 1.126, 16.047], [9.882, 5.991, 23.692], [1.771, 4.244, 21.684], [5.893, 1.053, 13.522], [8.438, 2.49, 22.169], [8.439, 5.992, 22.167], [4.629, 2.497, 23.696], [7.91, 7.488, 18.108], [3.028, 2.339, 20.033], [2.571, 7.007, 17.79], [9.549, 4.239, 21.884], [0.864, 4.45, 17.645], [3.189, 2.496, 22.167], [7.021, 0.743, 21.683], [2.033, 0.575, 18.091], [5.774, 4.245, 23.271], [9.704, 2.776, 17.702], [7.019, 4.245, 21.685], [8.285, 5.926, 20.118], [1.772, 0.746, 21.683], [9.55, 7.742, 21.88], [6.587, 8.062, 19.528], [4.004, 1.362, 16.866], [3.036, 5.926, 20.073], [7.217, 0.687, 19.453], [0.516, 6.016, 19.698], [4.3, 7.745, 21.881], [9.881, 9.491, 23.694], [1.03, 0.38, 19.736], [0.3, 9.1, 19.455], [4.353, 6.009, 18.463], [7.426, 5.903, 13.444], [3.573, 0.088, 13.994], [8.348, 1.588, 15.226], [8.62, 0.315, 15.704], [10.468, 7.221, 17.047], [8.3, 0.191, 17.058], [5.593, 3.051, 16.408], [9.011, 0.847, 18.089], [1.13, 10.145, 15.214], [6.789, 7.805, 16.033], [2.179, 4.403, 17.134], [0.464, 2.2, 16.394], [5.314, 7.647, 17.837], [3.13, 4.121, 18.1], [1.588, 5.833, 13.467], [0.299, 5.259, 13.658], [7.734, 8.473, 12.496], [6.661, 5.03, 14.227], [8.265, 1.855, 13.872], [8.04, 2.541, 16.182], [1.361, 9.012, 14.521]]}, "structure_after_r2SCAN": {"cell_angstrom": [10.5, 10.5, 29.0], "elements": "Si Si O O O O Si Si O Si Si Si O O Si O O O O O Si Si Si O Si Si O O Si Si O Si O O O O O Si Si O O O O O O O O O O O Si O Si O O O Si O O O Si O O O O O O O O Si Si O O O O O O O O Hf Hf O Hf Hf O O Hf O O Hf Hf O O O Hf O O O O O O O Hf O O Hf Hf Hf Hf O O Hf Hf O O O Hf Hf O O O O O O Hf O O Hf Hf O O O O Hf O O Hf O O O Hf O Hf O O B O O B Pm O O Pm B O O O O B O B O O B", "tags": "01010001011101111101010101100000111011110001101110110101101000011001101012222211222222211221121212121111111222211221222111212212121221111122111111111111111111111111", "positions_angstrom": [[0.085, 1.847, 6.376], [1.006, 8.101, 9.372], [5.733, 1.923, 9.038], [1.472, 3.062, 11.42], [9.48, 2.924, 5.744], [9.494, 8.159, 6.316], [8.336, 3.964, 6.371], [0.559, 9.74, 12.063], [6.788, 7.422, 6.086], [3.083, 3.266, 11.411], [6.882, 1.512, 10.185], [4.923, 9.994, 13.557], [6.843, 3.628, 5.797], [3.158, 7.274, 11.86], [4.566, 7.909, 11.376], [3.486, 4.651, 12.165], [5.472, 8.947, 14.597], [8.719, 8.814, 10.152], [8.656, 5.58, 6.267], [9.987, 5.921, 14.622], [0.212, 9.227, 6.667], [0.381, 4.239, 11.176], [4.4, 2.756, 8.643], [1.562, 4.696, 16.003], [8.275, 7.118, 6.748], [8.84, 7.272, 9.756], [1.081, 8.946, 10.745], [4.267, 8.167, 5.304], [3.259, 9.254, 6.055], [3.869, 7.798, 8.423], [1.657, 8.867, 5.943], [5.261, 3.991, 6.058], [2.217, 2.159, 14.402], [8.171, 6.342, 10.907], [0.763, 8.685, 13.273], [4.216, 2.88, 5.433], [4.807, 9.342, 12.064], [6.756, 2.119, 13.103], [7.232, 6.801, 12.161], [3.649, 3.342, 9.912], [1.594, 2.156, 5.827], [10.28, 0.24, 6.18], [2.362, 7.375, 8.851], [4.688, 8.075, 9.774], [1.46, 0.543, 12.285], [8.092, 7.309, 8.368], [8.35, 1.637, 9.514], [3.648, 1.968, 12.177], [10.093, 4.659, 12.551], [3.715, 9.208, 7.625], [2.62, 1.189, 13.192], [6.986, 0.041, 10.926], [5.203, 6.975, 5.984], [5.68, 6.817, 11.765], [8.313, 3.641, 7.952], [9.508, 10.252, 12.036], [8.175, 9.55, 11.455], [0.012, 2.103, 7.977], [10.382, 6.932, 9.476], [4.516, 6.73, 7.423], [3.172, 1.799, 6.104], [5.078, 5.465, 5.358], [3.427, 1.845, 7.715], [1.387, 5.507, 10.88], [9.906, 3.739, 10.0], [3.462, 0.288, 5.547], [4.916, 3.97, 7.67], [6.291, 3.507, 13.871], [6.763, 2.464, 11.522], [9.313, 2.744, 8.845], [2.408, 5.878, 12.098], [0.502, 9.185, 8.285], [6.751, 9.61, 17.326], [3.701, 3.747, 21.89], [1.224, 1.992, 23.648], [4.033, 5.497, 23.702], [9.283, 1.99, 23.702], [1.225, 5.494, 23.649], [5.434, 1.819, 18.864], [8.777, 5.702, 18.441], [2.59, 8.994, 22.175], [6.473, 8.995, 23.646], [5.178, 7.243, 23.276], [-0.073, 3.739, 23.278], [3.701, 0.245, 21.891], [1.173, 7.244, 21.689], [-0.074, 7.24, 23.276], [7.768, 3.94, 18.014], [4.998, 9.691, 19.334], [-0.071, 0.24, 23.278], [7.841, 8.993, 22.175], [-0.124, 2.079, 19.387], [5.081, 5.642, 19.932], [8.953, 0.241, 21.89], [0.778, 6.564, 16.087], [6.424, 7.24, 21.689], [4.98, 4.19, 17.898], [1.224, 8.992, 23.648], [7.442, 8.929, 20.09], [6.475, 5.495, 23.649], [5.952, 5.287, 15.319], [2.234, 9.037, 20.058], [6.319, 3.814, 19.538], [1.75, 8.048, 15.32], [7.608, 2.09, 20.034], [0.956, 7.43, 19.522], [0.899, 3.878, 19.69], [2.59, 5.496, 22.175], [5.176, 0.243, 23.277], [4.032, 8.993, 23.702], [6.471, 1.992, 23.647], [3.728, 0.706, 18.743], [1.741, 1.122, 16.071], [9.284, 5.491, 23.7], [1.173, 3.743, 21.692], [5.729, 0.945, 13.574], [7.84, 1.99, 22.176], [7.841, 5.491, 22.175], [4.03, 1.996, 23.703], [7.237, 6.951, 18.079], [2.54, 1.781, 20.028], [1.971, 6.716, 17.902], [8.951, 3.739, 21.891], [-0.139, 4.233, 17.705], [2.591, 1.995, 22.175], [6.423, 0.242, 21.691], [1.826, 0.19, 17.966], [5.176, 3.744, 23.278], [9.109, 2.374, 17.742], [6.421, 3.744, 21.692], [7.628, 5.393, 20.099], [1.173, 0.245, 21.69], [8.952, 7.242, 21.888], [5.994, 7.516, 19.551], [3.741, 1.405, 16.798], [2.374, 5.412, 20.098], [6.785, 0.214, 19.444], [-0.194, 5.631, 19.827], [3.702, 7.245, 21.888], [9.283, 8.99, 23.702], [0.768, 0.114, 19.656], [-0.26, 8.983, 19.459], [3.652, 5.574, 18.506], [7.278, 5.713, 13.362], [3.409, -0.046, 13.921], [8.064, 1.215, 15.148], [8.274, -0.057, 15.627], [9.922, 7.02, 17.441], [7.851, -0.23, 16.949], [5.413, 2.883, 16.194], [8.476, 0.436, 18.019], [0.895, 10.208, 15.081], [6.011, 7.54, 16.176], [1.186, 4.151, 17.146], [0.069, 2.025, 16.508], [4.64, 7.256, 17.947], [2.143, 3.783, 18.07], [1.488, 5.866, 13.43], [0.142, 5.47, 13.54], [7.656, 8.364, 12.48], [6.512, 4.888, 14.159], [8.129, 1.585, 13.82], [7.643, 2.142, 16.095], [1.16, 8.992, 14.551]]}, "notes_on_the_results": {"known_limit": "Where our DFT code holds a lanthanide's 4f shell in the core, it uses pslibrary's PAW files with an added f projector. That projector was set by agreement with VASP, so a repeat in VASP isn't wholly independent. "}, "run_times": ["melt and quench of 2 cells with the learned potential PET-MAD, 64 runs (164 atoms): 3,337 to 7,454 s each on 4 vCPUs (AMD EPYC).", "r²SCAN relaxation in our DFT code, 128 runs (164 atoms): 127 to 736 s each on 16 vCPUs (AMD EPYC, Intel Xeon).", "HSE06 single point in our DFT code, 4 runs (164 atoms): 388 to 731 s each on 16 vCPUs (AMD EPYC, Intel Xeon)."]}